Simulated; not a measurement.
{"formula": "Ca2SBr2", "space_group": "R-3m", "property": "band gap", "method": {"name": "HSE06, without phonons or spin–orbit coupling, but for the values that name the coupling", "program": "dft", "known_error": "In our tests on crystals other than halides to which it gave 4 to 6 eV, HSE06 missed 14 measured band gaps by 0.4 eV on average, nearly always too narrow, and 28 edges of absorption by as much, either way."}, "notes": ["Coordinates of k are in the reciprocal axes of the conventional cell."], "structure": {"cell": {"a": 4.105, "c": 28.835}, "sites": [["Ca", "6c", 0, 0, 0.3895], ["S", "3a", 0, 0, 0], ["Br", "6c", 0, 0, 0.2213]], "relaxed_in": "r²SCAN+rVV10", "starting_structure": "a calculated one from the Alexandria database"}, "values": {"band_gap_eV": 4.6, "gap_type": "indirect", "valence_top_at": "Γ", "conduction_bottom_at": "zone-boundary point k = (0, 0.5, 1)", "least_direct_gap_eV": 5.37, "least_direct_gap_at": "zone-boundary point k = (0.5, 0, 0.5)", "band_gap_with_spin_orbit_eV": 4.53}, "ground_state": {"method": "r²SCAN+rVV10", "program": "dft", "energy_above_hull_meV_per_atom": 9, "band_gap_eV": 3.87, "magnetic_order": "none"}, "notes_on_the_results": {"notes": ["The gap with spin–orbit coupling is HSE06's, less the 0.07 eV that the coupling takes from the gap in r²SCAN on this structure."]}, "run_times": {"this_property": ["HSE06 single point with band energies (5 atoms, 49 k-points, bands at 4 k-points): 9 s on 16 vCPUs (Intel Xeon).", "r²SCAN single point, 2 runs (5 atoms): 3 s (100 k-points) and 4 s (338 k-points) on 4 vCPUs (AMD EPYC).", "r²SCAN single point with band energies, 3 runs (5 atoms, 100 k-points): from 4 s (bands at 11 k-points) to 6 s (bands at 25 k-points) on 4 vCPUs, summing to 15 s.", "r²SCAN+SOC single point with band energies (5 atoms, 100 k-points, with a search for the band edges over many further k-points): 10 s on 16 vCPUs (Intel Xeon).", "Together these used 6.5 vCPU-minutes.", "Of these, the runs added for a study of the band edges with spin–orbit coupling (methods run: r²SCAN, r²SCAN+SOC) used 4.1 vCPU-minutes.", "A calculation may also rest on runs that weren't added for it."]}}